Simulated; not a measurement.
{"formula": "C11H17CoNO7S2", "space_group": "C2/c", "property": "magnetic ground state among collinear orders", "method": {"name": "r²SCAN+rVV10", "program": "dft", "known_error": "On insulators without a U in our tests, it told rightly whether a magnet has a net moment or is an antiferromagnet in 124 of 135, missed measured ordered moments by 0.4 μB on average, and gave an order to 9 of 22 that really have none. Its competing phases and elements may have used any of our builds. Put on one zero, their energies agreed within 0.13 meV per atom in nine of ten, but about one magnetic run in fifty ended in another state."}, "notes": ["The moments are spins alone, and a site's is that within a sphere whose radius is about 0.4 of its atom's shortest bond.", "A label such as O3 counts that element's sites, in the structure's order.", "Without a U, the gap in r²SCAN+rVV10 of a compound with moments on an open d shell can be several times too narrow."], "caution": "Some of these results are doubtful; see the notes after them.", "values": {"magnetic_order": "ferromagnetic", "kind_of_order_is_decided_in_this_method": false, "net_moment_μB_per_formula_unit": 3.0, "magnetisation_T": 0.091, "site_moments_μB": {"N": 0.04, "Co": 2.53, "O3": 0.05}}, "structure": {"cell": {"a": 9.657, "b": 11.327, "c": 14.412, "beta": 104}, "sites": [["N", "4e", 0, 0.1485, 0.25], ["H", "4e", 0, 0.8114, 0.25], ["H", "8f", 0.0208, 0.3478, 0.6026], ["H", "8f", 0.0503, 0.2542, 0.9958], ["H", "8f", 0.0789, 0.452, 0.7871], ["H", "8f", 0.1353, 0.2392, 0.568], ["H", "8f", 0.1813, 0.0769, 0.6868], ["H", "8f", 0.179, 0.1102, 0.4283], ["H", "8f", 0.2011, 0.0199, 1.0034], ["H", "8f", 0.2197, 0.4851, 0.0961], ["Co", "4e", 0, 0.3247, 0.25], ["C", "4e", 0, 0.9071, 0.25], ["C", "8f", 0.0457, 0.2993, 0.5434], ["C", "8f", 0.0974, 0.0912, 0.2157], ["C", "8f", 0.1007, 0.0314, 0.7141], ["C", "8f", 0.1974, 0.1747, 0.1825], ["C", "8f", 0.2509, 0.4626, 0.5409], ["O", "4e", 0, 0.4983, 0.25], ["O", "8f", 0.1463, 0.3308, 0.3893], ["O", "8f", 0.168, 0.2833, 0.188], ["O", "8f", 0.2013, 0.3656, 0.8478], ["S", "8f", 0.0932, 0.4036, 0.463]], "relaxed_in": "r²SCAN+rVV10", "starting_structure": "a measured one from the Crystallography Open Database"}, "ground_state": {"method": "r²SCAN+rVV10", "program": "dft", "energy_above_hull_meV_per_atom": 210}, "notes_on_the_results": {"notes": ["The magnetic order is undecided, since the lowest states are too close to rank with confidence. One of them has opposed spins and no net moment, and the values are for another. The spins lie 7.4 Å or more apart and hardly couple, so they would be paramagnetic at all but the lowest temperatures.", "This is the lowest state found from ten collinear starts. With the full k-points, and relaxed only where that promised a gain, the best other state, in which the share of Co–Co pairs that are opposed is none at 7.44 Å and all at 7.83 Å, lies within 0.1 meV per Co of it."]}}